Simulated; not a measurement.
{"formula": "VZnSn4", "space_group": "P4/mcc", "property": "orbital make-up of the electronic states", "method": {"name": "r²SCAN, with Löwdin's projections of the states", "program": "our DFT code", "known_error": "In our tests on 61 crystals, our DFT code and VASP agreed within 0.05 eV on a centre and 1 point on a share nine times in ten, but another choice of orbitals often changes a share by 10 to 60% of itself, and typically moves a centre by 0.1 eV, or by 0.3 for an early metal's d and 0.7 for a metal's p."}, "notes": ["Our DFT code projects the states on free atoms' orbitals, made orthogonal by Löwdin's method, and our own script averages over energy, so counts and shares are approximate.", "A shell's centre is the mean energy of the middle 80% of its filled states, over all its element's atoms, and its marks are the means around their 10% and 90% points. Its count includes its share of the bonds, so a formally empty shell has one too.", "In our tests against measurement (in arXiv:1505.05245 and arXiv:2007.11150), r²SCAN put the d states of Zn and Cd 1.6 to 3.2 eV too high.", "Energies are from the Fermi level, and states are counted down to −17 eV. A shell may have gaps between its marks, so its centre is a mean and needn't be a level. Weight in a distant band can pull a mark far out, and the centre too.", "Densities of states are of both spins, and are converged to about 5%, except beside narrow peaks and in dips. Those at the Fermi level are averaged over about 0.1 eV, so beside a steep edge they take in its tail.", "The rest of the states lies in shells that aren't named, such as most elements' outer s, or in no orbital, as between the atoms. Most metals' empty p shells aren't projected on, so their neighbours' counts and shares take in part of that weight.", "These states are calculated without spin–orbit coupling, which would split Sn 5p.", "The remaining notes are on the crystal's structure and ground state.", "r²SCAN puts grey tin, the reference for Sn, about 0.1 eV per atom too far below white tin, the metal (against the real difference in Mehl et al., arXiv:2010.07168). So a metal's formation energy can be about 0.1 eV too high for each Sn atom, as our fit to measured intermetallics also finds, with a wide scatter. That changes its energy above the hull only where elemental Sn is a competing phase."], "caution": "The crystal's structure or ground state is in some doubt; see the notes after the results.", "values": {"filled_shells": {"V 3d": {"electrons_per_atom": 4.1, "centre_eV": -1.52, "lower_mark_eV": -4.2, "upper_mark_eV": -0.4}, "Zn 3d": {"electrons_per_atom": 10.0, "centre_eV": -7.76, "lower_mark_eV": -8.1, "upper_mark_eV": -7.4}, "Sn 5s": {"electrons_per_atom": 1.6, "centre_eV": -6.96, "lower_mark_eV": -10.1, "upper_mark_eV": -2.3}, "Sn 5p": {"electrons_per_atom": 2.6, "centre_eV": -3.27, "lower_mark_eV": -8.2, "upper_mark_eV": -0.7}}, "states_at_the_fermi_level_per_eV_per_atom": 0.52, "mean_states_per_eV_per_atom_in_ranges_from_the_fermi_level": {"−1.5 to 0 eV": 0.64, "−0.3 to 0 eV": 0.43, "0 to 0.3 eV": 0.49, "0 to 1.5 eV": 0.54}, "shares_at_the_fermi_level_percent": {"Sn 5p": 42, "V 3d": 30, "Sn 5s": 10, "the rest": 18}, "states_at_the_fermi_level_per_eV_per_atom_of_its_element": {"V 3d": 0.92, "Zn 3d": 0.013, "Sn 5s": 0.079, "Sn 5p": 0.32}}, "structure": {"cell": {"a": 6.863, "c": 5.559}, "sites": [["V", "2a", 0, 0, 0.25], ["Zn", "2c", 0.5, 0.5, 0.25], ["Sn", "8m", 0.1391, 0.3305, 0]], "relaxed_in": "r²SCAN", "starting_structure": "a calculated one from the Alexandria database"}, "ground_state": {"method": "r²SCAN", "program": "our DFT code", "energy_above_hull_meV_per_atom": 149, "magnetic_order": "antiferromagnetic"}, "notes_on_the_results": {"notes": ["Within 1.5 eV of the Fermi level the density of states, per eV and atom and averaged over about 0.1 eV, is highest (0.92) at the upper end of that range. Within 1.5 eV of the Fermi level it is lowest (0.38) at +0.50 eV.", "The remaining notes are on the crystal's structure and ground state.", "Only some starts reach its moments, and DFT often gives such a metal moments that the real one lacks, so this one's may not be real."]}, "run_times": {"this_property": ["Our DFT code, r²SCAN single point with density of states (12 atoms, 175 k-points, 1,200-point k-mesh for the density of states, spin-polarised): 2.2 min on 16 vCPUs (Intel Xeon)."]}}